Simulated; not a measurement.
{"formula": "C7H5FN2S", "space_group": "P2_1/c", "property": "spin–orbit splittings at the band edges", "method": {"name": "r²SCAN with spin–orbit coupling", "program": "dft", "known_error": "In our tests on 11 semiconductors with no atom heavier than tellurium, r²SCAN's split-off energies were typically 5% under the measured ones (in Carrier and Wei, arXiv:cond-mat/0403409), while its gaps are usually too narrow, and its spin splittings have had only one test against measurement (Sakano et al., arXiv:1205.3005)."}, "notes": ["The bands, and so the gap, were made self-consistent with spin–orbit coupling, with no atom moved.", "The crystal has an inversion, which with time reversal keeps every level twofold, so no band's spins are split.", "Coordinates of k are in the reciprocal axes of the conventional cell.", "The remaining notes are on the crystal's structure and ground state.", "In a crystal of molecules, the gap in r²SCAN+rVV10 was typically 35 to 45% narrower than by G₀W₀ in our tests."], "values": {"r²SCAN_gap_without_the_coupling_eV": 3.5, "r²SCAN_gap_with_the_coupling_eV": 3.5, "valence_top_at": "near k = (0.46, 0, −0.12)", "conduction_bottom_at": "near k = (0.03, 0.19, 0.03)", "valence_spin_splitting_meV": 0, "valence_spin_splitting_coefficient_α_eV_Å": 0, "conduction_spin_splitting_meV": 0, "conduction_spin_splitting_coefficient_α_eV_Å": 0}, "structure": {"cell": {"a": 14.822, "b": 3.831, "c": 11.622, "beta": 92.26}, "sites": [["C", "4e", 0.0906, 0.17, 0.1281], ["C", "4e", 0.2163, 0.5388, 0.5578], ["C", "4e", 0.254, 0.102, 0.1611], ["C", "4e", 0.2727, 0.7052, 0.4818], ["C", "4e", 0.3454, 0.078, 0.1907], ["C", "4e", 0.3645, 0.7296, 0.5092], ["C", "4e", 0.3982, 0.59, 0.6123], ["H", "4e", 0.0138, 0.5686, 0.806], ["H", "4e", 0.0431, 0.6724, 0.4256], ["H", "4e", 0.2444, 0.6814, 0.9031], ["H", "4e", 0.3753, 0.1876, 0.2691], ["H", "4e", 0.4102, 0.6407, 0.9527], ["N", "4e", 0.0019, 0.2318, 0.1416], ["N", "4e", 0.1239, 0.0024, 0.042], ["S", "4e", 0.1693, 0.2075, 0.739], ["F", "4e", 0.4877, 0.6221, 0.638]], "relaxed_in": "r²SCAN+rVV10", "starting_structure": "a measured one from the Crystallography Open Database"}, "ground_state": {"method": "r²SCAN+rVV10", "program": "dft", "energy_above_hull_meV_per_atom": 244, "magnetic_order": "none"}, "notes_on_the_results": {"notes": ["Without the coupling, neither edge is a threefold level that lies clear of the other bands, so no split-off energy is given.", "The remaining notes are on the crystal's structure and ground state.", "Its volume ends 6% smaller than in the measured structure from which it began. The calculation leaves out thermal and zero-point expansion."]}, "run_times": {"this_property": ["r²SCAN single point, 2 runs (64 atoms): 11 s (18 k-points) and 14 s (64 k-points) on 16 vCPUs.", "r²SCAN single point with band energies, 2 runs (64 atoms, 18 k-points): 14 s (bands at 14 k-points) and 60 s (bands at 48 k-points) on 16 vCPUs (Intel Xeon).", "r²SCAN+SOC single point with band energies (64 atoms, 18 k-points, with a search for the band edges over many further k-points): 56 s on 16 vCPUs (Intel Xeon).", "Together these used 41 vCPU-minutes."]}}